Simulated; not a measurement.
{"formula": "CuZn2InS4", "space_group": "I-42m", "property": "Seebeck coefficient against doping and temperature", "of": {"carriers": "electrons"}, "method": {"name": "Boltzmann equation at a constant relaxation time, on HSE06's bands with spin–orbit coupling, as our own script fitted them to its levels and r²SCAN's", "program": "The DFT code and BoltzTraP2 26.3.1"}, "notes": ["BoltzTraP2 interpolated the bands from 191 k-points that symmetry leaves distinct, and misses further points near the edges by about 1 meV.", "Each mass is that of one parabolic band with as many electrons and the same conductivity or Seebeck coefficient.", "The values without an axis are for grains of all orientations side by side.", "While one sign of carrier conducts, the coefficient depends on how the relaxation time changes with energy, and not on its length. The second set of values has scattering in proportion to the density of states, which in doped crystals missed measurements by more, nearly always falling short, and sometimes had the wrong sign.", "The highest power factor is sought among the dopings of 10¹⁷ to 10²¹ per cm³ that give the coefficient the carriers' own sign, and leave the Fermi level within 0.5 eV of the gap.", "Doping only moves the Fermi level in the static crystal's bands, which is crude at 10²¹ per cm³. Phonon drag and polarons are left out, and whether the crystal can be so doped or so heated isn't calculated.", "The remaining notes are on the crystal's structure and ground state.", "r²SCAN puts Cu's and Ag's filled d levels too high, so such a compound's gap is typically 0.6 to 1.1 eV too narrow, and can close."], "caution": "Some of these results are doubtful; see the notes after them.", "structure": {"cell": {"a": 5.454, "c": 10.958}, "sites": [["Cu", "2a", 0, 0, 0], ["Zn", "4d", 0, 0.5, 0.25], ["In", "2b", 0, 0, 0.5], ["S", "8i", 0.2362, 0.2362, 0.1286]], "relaxed_in": "r²SCAN", "starting_structure": "a calculated one from the Materials Project"}, "values": {"net_doping_per_cm3": [1e+18, 1e+19, 1e+20, 1e+21], "seebeck_coefficient_microvolt_per_K": {"300 K": [-281, -113, -30, null], "600 K": [-373, -187, -60, null], "900 K": [-429, -237, -88, null]}, "seebeck_coefficient_with_scattering_by_density_of_states_microvolt_per_K": {"300 K": [-230, -75, -10, null], "600 K": [-317, -136, -22, null], "900 K": [-369, -180, -38, null]}, "seebeck_coefficient_by_axis_microvolt_per_K": {"a": {"300 K": [-281, -113, -30, null], "600 K": [-373, -187, -60, null], "900 K": [-429, -238, -88, null]}, "c": {"300 K": [-281, -112, -30, null], "600 K": [-372, -186, -59, null], "900 K": [-428, -237, -87, null]}}, "conductivity_over_relaxation_time_1e18_per_ohm_m_s": {"300 K": [0.14, 1.3, 10, null], "600 K": [0.13, 1.3, 10, null], "900 K": [0.12, 1.2, 9.8, null]}, "conductivity_over_relaxation_time_by_axis_1e18_per_ohm_m_s": {"a": {"300 K": [0.14, 1.4, 11, null], "600 K": [0.14, 1.3, 10, null], "900 K": [0.13, 1.2, 10, null]}, "c": {"300 K": [0.13, 1.3, 9.8, null], "600 K": [0.12, 1.2, 9.6, null], "900 K": [0.12, 1.1, 9.2, null]}}, "fermi_level_above_the_conduction_band_bottom_eV": {"300 K": [-0.01, 0.08, 0.35, null], "600 K": [-0.09, 0.05, 0.34, null], "900 K": [-0.19, 0.0, 0.32, null]}, "conductivity_mass_in_electron_masses": {"300 K": [0.2, 0.21, 0.27, null], "600 K": [0.21, 0.22, 0.28, null], "900 K": [0.23, 0.24, 0.29, null]}, "seebeck_mass_in_electron_masses": {"300 K": [0.19, 0.19, 0.22, null], "600 K": [0.2, 0.2, 0.22, null], "900 K": [0.2, 0.2, 0.22, null]}, "highest_power_factor_over_relaxation_time_1e10_W_per_m_K2_s": {"300 K": 1.7, "600 K": 4.7, "900 K": 8.4}, "doping_at_that_power_factor_per_cm3": {"300 K": 7e+18, "600 K": 2e+19, "900 K": 4e+19}, "seebeck_coefficient_at_that_power_factor_microvolt_per_K": {"300 K": -134, "600 K": -136, "900 K": -138}, "gap_of_these_bands_eV": 2.04}, "ground_state": {"method": "r²SCAN", "program": "dft", "energy_above_hull_meV_per_atom": 5, "magnetic_order": "none"}, "notes_on_the_results": {"notes": ["The bands are r²SCAN's, corrected by a fit to HSE06's own levels at 47 k-points. Near the edges the fit misses a point that is left out of it by about 2 meV, on average.", "The bands have a gap of 2.04 eV, against a gap of 1.17 eV in r²SCAN with spin–orbit coupling.", "Within 0.3 eV of their bottom, the conduction bands have minima at Γ (one valley).", "A null Seebeck coefficient at one doping is where the Fermi level would lie over 0.5 eV beyond the gap, which wasn't calculated."], "on_the_method": {"known_error": "In our only tests with gaps over 1 eV in r²SCAN, on three oxides and TiCoSb, whose gaps reach 2.2 eV, it fell short of all 14 measured coefficients, typically by a third."}}, "run_times": {"this_property": ["r²SCAN+SOC single point with band energies, 4 runs (8 atoms, 75 k-points): from 8 s (bands at 40 k-points) to 58 s (bands at 85 k-points) on 16 vCPUs, summing to 97 s.", "r²SCAN+SOC single point with band energies, 2 runs (8 atoms, 75 k-points): 10 s (bands at 8 k-points) and 20 s (bands at 3 k-points) on 4 vCPUs (AMD EPYC).", "Gaussian-process model of a hybrid's correction to the bands, 3 runs: 1 to 2 s each on 4 vCPUs (Intel Xeon), summing to 4 s.", "HSE06+SOC single point with band energies, 2 runs (8 atoms, 32 k-points, light settings): 2.4 min (bands at 17 k-points) and 3.2 min (bands at 22 k-points) on 16 vCPUs (AMD EPYC).", "BoltzTraP2, band interpolation and Boltzmann transport (8 atoms, 10 bands, 191 irreducible k-points): 9 s on 4 vCPUs (Intel Xeon).", "BoltzTraP2, band interpolation and search for valleys (8 atoms, 10 bands, 191 irreducible k-points): 9 s on 4 vCPUs (Intel Xeon).", "Together these used 2.0 vCPU-hours."]}}